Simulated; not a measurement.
{"formula": "SrMgSn2Cl8", "space_group": "P2/m", "property": "effective masses", "method": {"name": "r²SCAN+rVV10 without spin–orbit coupling or phonons, as the bare bands' conductivity masses, averaged over each edge's carriers at 300 K", "program": "The DFT code and BoltzTraP2 26.3.1", "known_error": "In our tests against HSE06 with spin–orbit coupling, r²SCAN's mean masses were 8% off for the electrons of 12 semiconductors and 13% off for the holes of nine, which were mostly too light."}, "notes": ["A carrier's mass is the harmonic mean over directions.", "The distance to the next band is the least at one k-point, among the states within 0.1 eV of the edge.", "Spin–orbit coupling on its heavy atoms can change the masses markedly.", "Coordinates of k are in the reciprocal axes of the conventional cell.", "The remaining notes are on the crystal's structure and ground state.", "The gap of a halide in r²SCAN+rVV10 is typically 25 to 35% too narrow, by our tests."], "structure": {"cell": {"a": 6.26, "b": 8.306, "c": 6.488, "beta": 90.41}, "sites": [["Sr", "1a", 0, 0, 0], ["Mg", "1b", 0, 0.5, 0], ["Sn", "2l", 0.5, 0.2649, 0.5], ["Cl", "2m", 0.2573, 0, 0.6377], ["Cl", "2n", 0.2249, 0.5, 0.677], ["Cl", "4o", 0.2338, 0.2789, 0.144]], "relaxed_in": "r²SCAN+rVV10", "starting_structure": "a calculated one from the Alexandria database"}, "values": {"electron_mass_mₑ": 0.81, "electron_masses_by_direction_mₑ": {"along b": 0.39, "at 9° from c": 1.0, "at 9° from the normal to the bc plane": 6.8}, "electron_density_of_states_mass_mₑ": 1.8, "effective_density_of_conduction_states_at_300_K_per_cm3": 5.9e+19, "conduction_bottom_at": "near k = (0.33, 0, −0.03)", "distance_to_the_next_conduction_band_eV": 0.33, "hole_mass_mₑ": 1.2, "hole_masses_by_direction_mₑ": {"at 19° from [101]": 0.58, "at 21° from [10−1]": 2.5, "along b": 3.6}, "hole_density_of_states_mass_mₑ": 1.7, "effective_density_of_valence_states_at_300_K_per_cm3": 5.6e+19, "valence_top_at": "zone-boundary point k = (0.5, 0, 0)", "distance_to_the_next_valence_band_eV": 0.23}, "ground_state": {"method": "r²SCAN+rVV10", "program": "dft", "energy_above_hull_meV_per_atom": 84, "magnetic_order": "none"}, "notes_on_the_results": {"notes": ["The conduction band comes within 0.02 eV of its bottom at the zone-boundary point k = (0.5, 0, 0) too."]}, "run_times": {"this_property": ["r²SCAN+rVV10 single point with band energies, 6 runs (12 atoms, 36 k-points): from 8 s (bands at 52 k-points) to 30 s (bands at 320 k-points) on 16 vCPUs (Intel Xeon), summing to 1.8 min.", "r²SCAN+rVV10 single point with band energies (12 atoms, 36 k-points, bands at 1 k-point): 11 s on 4 vCPUs (Intel Xeon).", "BoltzTraP2, band interpolation and Boltzmann transport (12 atoms, 4 bands, 814 irreducible k-points): 19 s on 4 vCPUs (AMD EPYC).", "Together these used 30 vCPU-minutes."]}}